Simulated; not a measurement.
{"formula": "SrIn2S4", "space_group": "Fddd", "property": "electronic permittivity and Born charges", "method": {"name": "HSE06 perturbation theory, with the ions held, on the structure from r²SCAN+rVV10", "program": "dft", "known_error": "In our tests of HSE06 on 19 crystals without moments, the electronic permittivity was typically 2% from the measured one, and at worst 35% too low."}, "notes": ["The indices and the reflectance, at normal incidence, hold well below the gap and above the vibrations, and the polarisability is by Clausius and Mossotti's relation. A single permittivity is a mean over directions, and the single index and the reflectance follow from the mean electronic permittivity. The principal indices are listed lowest first, and the birefringence is their spread.", "Tensors have x along a and y in the plane of a and b, and a Born tensor is that of the atom at its site's listed position, with a row for each direction of the field. An element's sites are numbered in the structure's order.", "The structure's stability wasn't tested in HSE06.", "The remaining notes are on the crystal's structure and ground state.", "The gap in r²SCAN+rVV10 is typically 20 to 30% too narrow, by our tests."], "caution": "Some of these results are doubtful; see the notes after them.", "structure": {"origin_choice": 2, "cell": {"a": 13.066, "b": 20.901, "c": 21.098}, "sites": [["Sr", "8a", 0.125, 0.125, 0.125], ["Sr", "8b", 0.125, 0.125, 0.625], ["Sr", "16f", 0.125, 0.3717, 0.125], ["In", "32h", 0.0911, 0, 0.9464], ["In", "32h", 0.1242, 0.2507, 0.488], ["S", "32h", -0.0011, 0.0895, 0.9997], ["S", "32h", 0.006, 0.0016, 0.1565], ["S", "32h", 0.0014, 0.0888, 0.5], ["S", "32h", 0.0182, -0.0014, 0.6628]], "relaxed_in": "r²SCAN+rVV10", "starting_structure": "a measured one from the Crystallography Open Database"}, "values": {"electronic_permittivity": 5.01, "refractive_index": 2.24, "principal_refractive_indices": [2.118, 2.215, 2.372], "birefringence": 0.253, "reflectance_below_the_gap": 0.146, "electronic_polarisability_Å3_per_formula_unit": 24.6, "electronic_permittivity_tensor": [[5.62, 0, 0], [0, 4.49, 0], [0, 0, 4.91]], "born_charges_e": [{"site": "Sr1", "mean": 2.58, "tensor": [[2.42, 0, 0], [0, 2.82, 0], [0, 0, 2.5]]}, {"site": "Sr2", "mean": 2.59, "tensor": [[2.05, 0, 0], [0, 2.91, 0], [0, 0, 2.81]]}, {"site": "Sr3", "mean": 2.59, "tensor": [[2.24, 0, 0.08], [0, 2.86, 0], [-0.21, 0, 2.66]]}, {"site": "In1", "mean": 2.76, "tensor": [[3.27, -0.04, -0.44], [0.01, 2.01, 0.02], [0.21, 0.06, 2.99]]}, {"site": "In2", "mean": 2.86, "tensor": [[3.29, 0.03, -0.19], [0, 2.4, 0.01], [0.31, 0.04, 2.88]]}, {"site": "S1", "mean": -1.98, "tensor": [[-1.8, 0.11, 0.21], [0.07, -2.02, 0], [0.12, -0.05, -2.13]]}, {"site": "S2", "mean": -2.1, "tensor": [[-2.08, 0, 0.13], [-0.01, -1.53, -0.02], [0.02, -0.03, -2.69]]}, {"site": "S3", "mean": -2.01, "tensor": [[-2.21, -0.1, -0.28], [-0.06, -2.09, -0.01], [-0.19, 0.04, -1.73]]}, {"site": "S4", "mean": -2.11, "tensor": [[-2.71, 0, -0.22], [0, -1.63, 0.01], [-0.24, 0.01, -1.98]]}]}, "ground_state": {"method": "r²SCAN+rVV10", "program": "dft", "energy_above_hull_meV_per_atom": 0, "magnetic_order": "none"}, "notes_on_the_results": {"notes": ["Those differ slightly, which adds to the error of any difference between the runs, and can by itself fail a check.", "The field's k-mesh was a little too coarse. So HSE06's response is corrected by two thirds of the change that r²SCAN shows from that mesh to a converged one, since HSE06's electronic permittivity changed by about that share in our tests. Uncorrected, the mean electronic permittivity is 4.93."]}, "run_times": {"this_property": ["HSE06 single point (56 atoms, 4 k-points): 58 s on 16 vCPUs (AMD EPYC).", "HSE06 DFPT permittivity and Born charges with their ground state (56 atoms, 4 k-points): 71 min on 32 vCPUs (Intel Xeon).", "r²SCAN DFPT permittivity and Born charges with their ground state (56 atoms, 4 k-points): 13 min on 16 vCPUs (Intel Xeon).", "r²SCAN DFPT permittivity and Born charges with their ground state (56 atoms, 16 k-points, further k-points of its own for the field's response): 1.8 min on 16 vCPUs (AMD EPYC).", "Together these used 42 vCPU-hours."]}}